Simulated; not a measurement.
{"property": "binding energies and charge levels of a defect pair", "host": "crystalline InGaZnO₄, with Ga and Zn ordered in rows", "formula": "InGaZnO4", "space_group": "P2/m", "defect": "Li on a site of Zn next to Mg on a site of Zn", "symbol": "Li_Zn–Mg_Zn", "method": "The defects' values and the gaps are calculated by DFT, and not measured. The main ones are the hybrid HSE06's, with PBE0's and r²SCAN's beside them where those were obtained. The program is the DFT code, a plane-wave PAW code, at 420 eV, with one mean-value k-point in each supercell. In every functional the cell is held at r²SCAN's lattice, and the host's sites and the distances between them are r²SCAN's. At each charge r²SCAN relaxed many starts in the small cell (sites, bonds made or broken, spins and random moves), and the best of those in the main cell. HSE06 then relaxed the best few at the charges that might be stable, with further starts where a carrier might settle on one atom. PBE0, whose gap is wider, relaxed HSE06's lowest states again. Charged cells have Kumagai and Oba's correction (Phys. Rev. B 89, 195205), by our own code, with the static permittivity. Band edges are the perfect crystal's in the same functional, a hybrid's from a coarse mesh plus r²SCAN's change to a fine one, and they aren't shifted to the measured gap. As a check of the size, r²SCAN's lowest structures were relaxed again in the large cell. There is no spin–orbit coupling, dispersion term or vibrational energy. Each run's spin is collinear and fixed. Open shells with no net spin were tried only on dangling bonds in a covalent crystal, or where some moments had turned over by themselves. Holes on separate anions were mostly tried only with parallel spins, so their net spin is undecided.", "known_error": "Against 60 measured levels of pairs, most of them in Si and none a deep one in an oxide, this method's HSE06 missed by 0.09 eV on average and by at most 0.42, so close levels or spins may be in the wrong order, and 14 of the 60 came out metastable or at or beyond a band's edge. Against 18 measured binding energies HSE06 missed by 0.21 eV on average and by at most 0.74, nearly always binding too strongly. Other functionals' values weren't checked against measurements. Levels in wide-gap oxides and nitrides are probably less sure, since they move with the share of exact exchange. The large cell moved about 95% of r²SCAN's levels and bindings by 0.09 eV or less, though it tends to move a layered host's further. Searching 61 defects again, with three times the random moves, found a lower state in HSE06 for 5 of them, by 0.2 to 0.5 eV, and at 7 of 183 stable charges.", "definitions": "The two parts are nearest neighbours of their kinds of site, and an interstitial lies beside its partner or on an atom beside it. A binding energy is the separate parts' energy less the pair's, so it's positive where they attract. At a fixed charge the parts share it in the cheapest way that their counted states allow, which may leave a hole (h⁺) or an electron (e⁻) to the crystal. At a given Fermi level each has its own stable charge, and electrons come and go at that level. A neutral defect is the lowest of its neutral state and its charged ones with their carriers given to the crystal, at the band's edge or self-trapped. Each charge has the lowest sites, shape and spin that were found for it, so a level may join states on unlike sites. Levels are thermodynamic. Stable charges, structures and unlabelled values are HSE06's. A level at or just beyond an edge is of a localised state, and may lie inside the real gap, above all where HSE06's is too narrow. Another functional's values are for the same charges, from its own valence band, and may lie outside its own gap. They're left out where no such state was obtained in it, or its lowest isn't counted. A state isn't counted if a carrier has over 30% of its weight spread on the far half of the atoms, so shallow, hydrogen-like levels are missing, and such a donor or acceptor shows as charged across the gap. Nor is one in which the host breaks down at an extreme charge, by joining its anions with more holes than the parts bring or by further atoms leaving their sites, though most that have a milder charge's shape do count, as do most pairs with v_O at +2. Such states weren't searched in full. A state's energy is its cell's less the perfect cell's, with its electrons exchanged at the valence band's top and no reservoir for its atoms. Its nearest atoms are in Å from its middle. An atom's moment is the spin in its share of the cell, which can be a neighbour's dangling bond's. A small v is a vacancy.", "notes_with_values_in_HSE06_unless_they_name_another_method": [], "band_gap_eV": {"HSE06": 2.98, "PBE0": 3.68, "r2SCAN": 1.78}, "binding_energies": {"at_fixed_charge": [{"reaction": "Li_Zn(+1) + Mg_Zn(0) → Li_Zn–Mg_Zn(+1)", "binding_eV": {"HSE06": 0.11, "PBE0": 0.12}}, {"reaction": "Li_Zn(0) + Mg_Zn(0) → Li_Zn–Mg_Zn(0)", "binding_eV": {"HSE06": 0.02, "PBE0": 0.02}}, {"reaction": "Li_Zn(-1) + Mg_Zn(0) → Li_Zn–Mg_Zn(-1)", "binding_eV": {"HSE06": 0.03, "PBE0": 0.03, "r2SCAN": 0.03, "r2SCAN_in_the_large_cell": 0.03}}], "by_fermi_level_in_HSE06": [{"fermi_level": "the valence band's top", "reaction": "Li_Zn(+1) + Mg_Zn(0) → Li_Zn–Mg_Zn(+1)", "binding_eV": {"HSE06": 0.11}}, {"fermi_level": "mid-gap", "reaction": "Li_Zn(-1) + Mg_Zn(0) → Li_Zn–Mg_Zn(-1)", "binding_eV": {"HSE06": 0.03}}, {"fermi_level": "the conduction band's bottom", "reaction": "Li_Zn(-1) + Mg_Zn(0) → Li_Zn–Mg_Zn(-1)", "binding_eV": {"HSE06": 0.03}}], "between_neutral_defects_in_HSE06": {"binding_eV": {"HSE06": 0.02}, "with_their_carriers_in_the_crystal": []}, "further_apart_in_r2SCAN": {"charge": -1, "about": "Some pairings beyond nearest neighbours, on the nearest pair's kinds of site, each relaxed once at its spin, with no search. A negative energy means that it's bound more strongly.", "pairings": [{"sites_apart_Å": 4.61, "energy_above_the_nearest_pair_eV": {"r2SCAN": 0.02}}, {"sites_apart_Å": 4.68, "energy_above_the_nearest_pair_eV": {"r2SCAN": 0.03}}]}}, "stable_charges_in_HSE06": [1, 0, -1], "charge_transition_levels": [{"transition": "(+1/0)", "above_valence_band_eV": {"HSE06": 0.28, "PBE0": 0.67}, "below_conduction_band_in_HSE06_eV": 2.7}, {"transition": "(0/-1)", "above_valence_band_eV": {"HSE06": 0.59, "PBE0": 0.98}, "below_conduction_band_in_HSE06_eV": 2.39}], "parts_alone": {"Li_Zn": {"stable_charges_in_HSE06": [1, 0, -1], "charge_transition_levels": [{"transition": "(+1/0)", "above_valence_band_eV": {"HSE06": 0.19, "PBE0": 0.57}, "below_conduction_band_in_HSE06_eV": 2.79}, {"transition": "(0/-1)", "above_valence_band_eV": {"HSE06": 0.6, "PBE0": 0.98, "r2SCAN": 0.1}, "below_conduction_band_in_HSE06_eV": 2.39}]}, "Mg_Zn": {"stable_charges_in_HSE06": [0], "charge_transition_levels": []}}, "states": [{"method": "HSE06", "charge": 2, "stable_for_fermi_levels_eV": null, "net_spin_μB": 3, "structure": "One Li lies on a 5-fold site of Zn, with 5 O at 1.92 to 2.26 Å. One Mg lies on a 5-fold site of Zn, with 5 O at 1.96 to 2.24 Å. Those two atoms are 2.92 Å apart. Its largest moments, in μB, are 0.85 on O, 0.85 on O and 0.74 on O.", "energy_eV": {"HSE06": 4507.784}, "of_which_Kumagai_Oba_correction_eV": 0.323}, {"method": "HSE06", "charge": 1, "stable_for_fermi_levels_eV": [0.0, 0.28], "net_spin_μB": 2, "structure": "One Li lies on a 5-fold site of Zn, with 5 O at 1.92 to 2.38 Å. One Mg lies on a 5-fold site of Zn, with 5 O at 1.97 to 2.17 Å. Those two atoms are 3.12 Å apart. Its largest moments, in μB, are 0.84 on O and 0.84 on O.", "energy_eV": {"HSE06": 4507.522}, "of_which_Kumagai_Oba_correction_eV": 0.043, "nearest_atoms": ["Li 0.77 0.44 -1.28", "Mg -0.77 -0.44 1.28", "O 0.84 0.49 -3.20", "O -0.87 -0.51 -0.89", "O -0.84 -2.39 1.04", "O -2.50 0.46 1.04", "O 2.57 -0.38 -1.12", "O 0.95 2.42 -1.12", "O 0.98 0.57 1.08", "O -0.71 -0.41 3.33"], "next_state_found": {"method": "HSE06", "higher_by_eV": {"HSE06": 0.25}, "net_spin_μB": 2, "structure": "One Li lies on a 5-fold site of Zn, with 5 O at 1.94 to 2.37 Å. One Mg lies on a 5-fold site of Zn, with 5 O at 1.97 to 2.16 Å. Those two atoms are 3.11 Å apart. Its largest moments, in μB, are 0.85 on O and 0.73 on O."}}, {"method": "HSE06", "charge": 0, "stable_for_fermi_levels_eV": [0.28, 0.59], "net_spin_μB": 1, "structure": "One Li lies on a 5-fold site of Zn, with 5 O at 1.94 to 2.40 Å. One Mg lies on a 5-fold site of Zn, with 5 O at 1.97 to 2.17 Å. Those two atoms are 3.14 Å apart. Its largest moments, in μB, are 0.84 on O.", "energy_eV": {"HSE06": 4507.802}, "of_which_Kumagai_Oba_correction_eV": 0, "nearest_atoms": ["Li 0.82 0.42 -1.27", "Mg -0.82 -0.42 1.27", "O 0.78 0.52 -3.21", "O 2.52 -0.39 -0.81", "O -2.55 0.49 1.03", "O -0.89 -2.37 1.04", "O -0.92 -0.49 -0.89", "O 0.88 0.63 1.12", "O 0.90 2.43 -1.12", "O -0.79 -0.40 3.31"], "next_state_found": {"method": "HSE06", "higher_by_eV": {"HSE06": 0.35}, "net_spin_μB": 1, "structure": "One Li lies on a 5-fold site of Zn, with 5 O at 1.95 to 2.44 Å. One Mg lies on a 5-fold site of Zn, with 5 O at 1.97 to 2.16 Å. Those two atoms are 3.14 Å apart. Its largest moments, in μB, are 0.71 on O."}}, {"method": "HSE06", "charge": -1, "stable_for_fermi_levels_eV": [0.59, 2.98], "net_spin_μB": 0, "structure": "One Li lies on a 5-fold site of Zn, with 5 O at 1.95 to 2.46 Å. One Mg lies on a 5-fold site of Zn, with 5 O at 1.97 to 2.17 Å. Those two atoms are 3.16 Å apart.", "energy_eV": {"HSE06": 4508.39}, "of_which_Kumagai_Oba_correction_eV": 0.231, "nearest_atoms": ["Li 0.82 0.48 -1.27", "Mg -0.82 -0.48 1.27", "O 0.78 0.45 -3.22", "O 0.88 0.51 1.20", "O -0.90 -2.43 1.02", "O -2.56 0.44 1.02", "O 0.88 2.41 -0.82", "O 2.52 -0.44 -0.82", "O -0.82 -0.48 3.30", "O -0.93 -0.53 -0.90"]}], "search": {"charges_tried": [-3, -2, -1, 0, 1, 2], "r2SCAN_relaxations_in_the_small_cell": 165, "r2SCAN_relaxations_in_the_main_cell": 14, "HSE06_relaxations": 15}, "host_crystal": {"lattice": "relaxed in r²SCAN", "primitive_cell_Å": ["6.6339 0.0247 0.0277", "-1.6478 2.8541 0.0000", "1.6985 0.9806 8.6079"], "atoms_Å": ["Ga 1.6543 2.8578 0.0470", "In 1.6927 2.8800 5.5759", "Ga 0.0327 1.9216 2.4968", "O 1.6350 2.8467 2.2002", "O 0.0520 1.9327 0.3436", "O 6.6606 1.9428 4.4664", "O 5.0066 0.9878 6.7130", "Zn 1.6929 0.9774 8.5639", "In 5.0097 2.8923 5.5897", "Zn 3.3403 1.9285 2.5878", "O 5.0529 2.9173 2.3209", "O 3.2680 1.8868 0.2505", "O 3.3670 1.9440 4.5695", "O 1.6662 0.9620 6.5822"], "static_permittivity_in_r2SCAN_xx_yy_zz": [9.2, 9.1, 17.2], "supercells": {"small": {"atoms": 84, "nearest_image_Å": 9.9}, "main": {"atoms": 168, "nearest_image_Å": 13.2, "matrix": [[-2, -3, 1], [0, 3, -1], [-1, -3, -1]], "k_point": [0.147, 0.187, -0.292]}, "large": {"atoms": 336, "nearest_image_Å": 17.3}}}, "run_times": ["search of many r²SCAN relaxations, four at a time, in the small cell, 8 runs (84 atoms): 567 to 1,136 s each on 16 vCPUs (AMD EPYC, Intel Xeon).", "r²SCAN relaxation, in the main cell, 17 runs: 66 to 556 s each on 8 vCPUs (AMD EPYC).", "HSE06 band edges, in the primitive cell (14 atoms): 20 s on 32 vCPUs (AMD EPYC).", "r²SCAN band edges, in the primitive cell, 2 runs (14 atoms): 8 to 75 s each on 32 vCPUs (AMD EPYC).", "HSE06 relaxation, in the main cell, 16 runs: 7 to 26 s each on one H100.", "r²SCAN relaxation, in the large cell: 64 s on 32 vCPUs (AMD EPYC).", "r²SCAN relaxation, in the large cell: 7 s on one H100.", "PBE0 relaxation, in the main cell, 4 runs: 7 to 12 s each on one H100.", "PBE0 band edges, in the primitive cell (14 atoms): 19 s on 32 vCPUs (AMD EPYC)."]}